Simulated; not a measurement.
{"formula": "KCdPaCl6", "space_group": "P-31c", "property": "orbital make-up of the electronic states", "method": {"name": "r²SCAN+rVV10, with Löwdin's projections of the states", "program": "our DFT code", "known_error": "In our tests on 61 crystals, our DFT code and VASP agreed within 0.05 eV on a centre and 1 point on a share nine times in ten, but another choice of orbitals often changes a share by 10 to 60% of itself, and typically moves a centre by 0.1 eV, or by 0.3 for an early metal's d and 0.7 for a metal's p."}, "notes": ["Our DFT code projects the states on free atoms' orbitals, made orthogonal by Löwdin's method, and our own script averages over energy, so counts and shares are approximate.", "A shell's centre is the mean energy of the middle 80% of its filled states, over all its element's atoms, and its marks are the means around their 10% and 90% points. Its count includes its share of the bonds, so a formally empty shell has one too.", "In our tests against measurement (in arXiv:1505.05245 and arXiv:2007.11150), r²SCAN put the d states of Zn and Cd 1.6 to 3.2 eV too high.", "Energies are from the valence-band top, and states are counted down to −12 eV, or −17 for K 3p, Cd 4d, Pa 6d and Cl 3p. A shell may have gaps between its marks, so its centre is a mean and needn't be a level. Weight in a distant band can pull a mark far out, and the centre too.", "In reality the 5f states of Pa are much changed by spin–orbit coupling and by correlation, which are left out, so their figures are only a rough guide.", "The shares of the highest filled and the lowest empty state are means over any states that are degenerate with them. Those within 0.3 eV can differ, since a flatter band nearby can outweigh that state.", "The d shell of Pa is wide enough to take in part of the neighbours' states, so its weight in the filled states can be too high.", "The remaining notes are on the crystal's structure and ground state.", "Few compounds of Pa have been made, so a missing competing phase is likelier than usual.", "A partly filled 5f shell has several states in r²SCAN, and a calculation can end in one that is up to 0.1 eV per atom above the lowest, with another gap and another ranking of the magnetic orders.", "r²SCAN puts the filled 5f levels of protactinium too high and the empty ones too low, so the real gap may be much wider than r²SCAN's, as it was by 1.5 to 2 eV in our tests of three dioxides.", "r²SCAN+rVV10 can choose the wrong magnetic order, or give one to a crystal that really has none."], "caution": "Some of these results are doubtful; see the notes after them.", "values": {"filled_shells": {"K 3p": {"electrons_per_atom": 6.0, "centre_eV": -14.49, "lower_mark_eV": -14.5, "upper_mark_eV": -14.5}, "Cd 4d": {"electrons_per_atom": 10.0, "centre_eV": -9.14, "lower_mark_eV": -9.3, "upper_mark_eV": -9.0}, "Pa 6d": {"electrons_per_atom": 2.0, "centre_eV": null, "lower_mark_eV": null, "upper_mark_eV": -4.4}, "Pa 5f": {"electrons_per_atom": 1.9, "centre_eV": -1.77, "lower_mark_eV": -4.7, "upper_mark_eV": -0.4}, "Cl 3p": {"electrons_per_atom": 5.4, "centre_eV": -4.64, "lower_mark_eV": -5.8, "upper_mark_eV": -3.8}}, "shares_within_0.3_eV_of_the_valence_band_top_percent": {"Cl 3p": 13, "Pa 5f": 13, "Pa 6d": 6, "the rest": 68}, "shares_within_0.3_eV_of_the_conduction_band_bottom_percent": {"Pa 5f": 16, "Cl 3p": 9, "Pa 6d": 7, "the rest": 69}, "shares_of_the_highest_filled_state_percent": {"Pa 5f": 29, "Cl 3p": 14, "the rest": 57}, "shares_of_the_lowest_empty_state_percent": {"Pa 5f": 15, "Cl 3p": 7, "the rest": 77}, "other_spins_edge_below_the_valence_band_top_eV": 3.64, "other_spins_edge_above_the_conduction_band_bottom_eV": 0.6, "top_and_bottom_have_opposite_spins": true}, "structure": {"cell": {"a": 7.436, "c": 11.594}, "sites": [["K", "2c", "1/3", "2/3", 0.25], ["Cd", "2b", 0, 0, 0], ["Pa", "2d", "2/3", "1/3", 0.25], ["Cl", "12i", 0.0443, 0.3637, 0.6207]], "relaxed_in": "r²SCAN+rVV10", "starting_structure": "a calculated one from the Alexandria database"}, "ground_state": {"method": "r²SCAN+rVV10", "program": "our DFT code", "energy_above_hull_meV_per_atom": 157, "magnetic_order": "ferromagnetic"}, "notes_on_the_results": {"notes": ["Part of Pa 6d lies far down, among the s bands, which pull its lower mark down to −17.0 eV, and can pull its centre too, which comes out at −7.09 eV, so neither is given as a value.", "The highest energy at which K 3p holds most of the states is −14.45 eV, and the next band begins 5.10 eV above that.", "The rest of the states lies in shells that aren't named, such as most elements' outer s, or in no orbital, as between the atoms. At the valence-band top and conduction-band bottom it is so large that the named shells are a poor description. Most metals' empty p shells aren't projected on, so their neighbours' counts and shares take in part of that weight.", "The remaining notes are on the crystal's structure and ground state.", "The crystal's relaxation moved far from the starting structure.", "The ground state's moments on protactinium are the spins alone, without the orbital moments that spin–orbit coupling brings. The real moments on protactinium, and their order, may be quite different, or they may vanish."]}, "run_times": {"this_property": ["Our DFT code, r²SCAN+rVV10 single point with density of states (18 atoms, 75 k-points, 405-point k-mesh for the density of states, spin-polarised): 38 s on 16 vCPUs (AMD EPYC)."]}}